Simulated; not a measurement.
{"formula": "NiPd14Pt", "space_group": "Amm2", "property": "band gap", "method": {"name": "HSE06, without phonons or spin–orbit coupling", "program": "dft", "known_error": "In our tests HSE06 closed several narrow gaps, of up to 0.3 eV, and an optical one of 0.75 eV. A zero can also be false where the real crystal has a lower symmetry."}, "notes": ["The remaining notes are on the crystal's structure and ground state.", "r²SCAN can give a metal moments that are too large, or that the real one lacks, and can choose the wrong order."], "structure": {"cell": {"a": 9.051, "b": 5.494, "c": 9.534}, "sites": [["Ni", "2a", 0, 0, 0], ["Pd", "2b", 0.5, 0, 0.1648], ["Pd", "2b", 0.5, 0, 0.6648], ["Pd", "4c", 0.2476, 0, 0.8334], ["Pd", "4c", 0.2501, 0, 0.3323], ["Pd", "4d", 0, 0.2493, 0.2498], ["Pd", "4e", 0.5, 0.2493, 0.9152], ["Pd", "8f", 0.2458, 0.2483, 0.0812], ["Pt", "2a", 0, 0, 0.4989]], "relaxed_in": "r²SCAN", "starting_structure": "a calculated one from the Alexandria database"}, "values": {"band_gap_eV": 0.0}, "ground_state": {"method": "r²SCAN", "program": "dft", "energy_above_hull_meV_per_atom": 25, "band_gap_eV": 0.0, "band_gap_with_spin_orbit_eV": 0.0, "magnetic_order": "ferromagnetic"}, "notes_on_the_results": {"notes": ["Neither spin has a gap at the Fermi level in HSE06."]}, "run_times": {"this_property": ["HSE06 single point with band energies (16 atoms, 75 k-points, bands at 12 k-points, spin-polarised): 3.4 min on 16 vCPUs (AMD EPYC).", "HSE06 single point (16 atoms, 75 k-points, spin-polarised): 6.5 min on 16 vCPUs (Intel Xeon).", "Together these used 2.6 vCPU-hours."]}}